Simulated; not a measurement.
{"formula": "Sm7VO4Se8", "space_group": "Pbam", "property": "electric field gradients and quadrupole couplings", "method": {"name": "r²SCAN", "program": "our DFT code", "known_error": "In our tests on 74 crystals, none a known magnet or with a U, 83 quadrupole couplings lay typically 10% from the measured ones, but small ones can be far off, and in four salts with nearly degenerate d orbitals Fe's Mössbauer splittings were mostly 1.6 to 3 times too large."}, "notes": ["The gradients are for atoms at rest. Vzz is the tensor's principal value of largest size. A coupling is the size of eQVzz/h, for the isotope's tabulated quadrupole moment Q (Stone, IAEA, INDC(NDS)-0833, 2021). A site's number counts its element's sites in the structure's order.", "The gradients are those of the magnetic state, whose order, uneven filling of the orbitals or slight distortion can give a site a gradient or an asymmetry that the structure's symmetry forbids. Where it makes a site's atoms differ, the largest is given. An NQR line leaves out the hyperfine field of that order, which would split it.", "Any hyperfine field from the 4f moments of Sm is left out.", "The remaining notes are on the crystal's structure and ground state.", "Sm is calculated as trivalent, with its 4f electrons held in the core, so their moment and levels are left out. Its PAW file is pslibrary's, regenerated with an added f projector that was set by agreement with VASP.", "Sm's empty 4f level may really lie below the conduction band, and narrow the gap.", "r²SCAN can choose the wrong magnetic order, or give one to a crystal that really has none."], "caution": "Some of these results are doubtful; see the notes after them.", "values": {"sites": {"Sm1": {"Vzz_1e21_V_per_m2": null}, "Sm2": {"Vzz_1e21_V_per_m2": null}, "Sm3": {"Vzz_1e21_V_per_m2": null}, "Sm4": {"Vzz_1e21_V_per_m2": null}, "V": {"Vzz_1e21_V_per_m2": 10.4, "asymmetry": 0.38, "Vzz_axis": "at 89° to its shortest bond (to O)", "isotope": "51V", "quadrupole_coupling_size_MHz": 13.0, "highest_NQR_line_MHz": 2.75}, "O1": {"Vzz_1e21_V_per_m2": -2.08, "asymmetry": 0.32, "isotope": "17O", "quadrupole_coupling_size_MHz": 1.29, "highest_NQR_line_MHz": 0.378}, "O2": {"Vzz_1e21_V_per_m2": 0.81, "asymmetry": 0.53, "isotope": "17O", "quadrupole_coupling_size_MHz": 0.503, "highest_NQR_line_MHz": 0.144}, "Se1": {"Vzz_1e21_V_per_m2": -4.08, "asymmetry": 0.29}, "Se2": {"Vzz_1e21_V_per_m2": 4.12, "asymmetry": 0.8}, "Se3": {"Vzz_1e21_V_per_m2": -5.72, "asymmetry": 0.86}, "Se4": {"Vzz_1e21_V_per_m2": -1.2, "asymmetry": 0.58}}}, "structure": {"cell": {"a": 14.25, "b": 15.582, "c": 3.973}, "sites": [["Sm", "2a", 0, 0, 0], ["Sm", "4g", 0.2099, 0.3816, 0], ["Sm", "4h", 0.0075, 0.3117, 0.5], ["Sm", "4h", 0.219, 0.1647, 0.5], ["V", "2c", 0, 0.5, 0], ["O", "4g", 0.0454, 0.3823, 0], ["O", "4h", 0.1725, 0.3122, 0.5], ["Se", "4g", 0.0689, 0.1725, 0], ["Se", "4g", 0.1565, 0.7354, 0], ["Se", "4h", 0.1189, 0.5321, 0.5], ["Se", "4h", 0.1454, 0.9717, 0.5]], "relaxed_in": "r²SCAN", "starting_structure": "a measured one from the Crystallography Open Database"}, "ground_state": {"method": "r²SCAN", "program": "our DFT code", "energy_above_hull_meV_per_atom": 0, "magnetic_order_without_4f_moments": "ferromagnetic", "kind_of_order_is_decided_in_this_method": false}, "notes_on_the_results": {"notes": ["In 10²¹ V/m², Vzz comes out as −4.85 (asymmetry 0.04) at Sm1, +15.4 (asymmetry 0.55) at Sm2, +13.8 (asymmetry 0.71) at Sm3 and +4.19 (asymmetry 0.73) at Sm4. That isn't given as a value, since the 4f electrons are frozen as a round shell, which leaves out their own gradient.", "By Löwdin's projections, V's d orbitals hold 3.49 electrons, and dxy + dx²−y² − (dxz + dyz)/2 − dz² is +0.28, with z along the axis of Vzz. These counts move charge from anions to cations, so they compare only between sites with like neighbours, and to about 0.03 electron. A positive imbalance makes Vzz more positive, but uneven p orbitals, which aren't counted, often outweigh it.", "Where the asymmetry is near 1, Vzz's sign and axis say little.", "The remaining notes are on the crystal's structure and ground state.", "The magnetic order is undecided, since the lowest states are too close to rank with confidence.", "Without a U, the gap in r²SCAN of a compound with moments on an open d shell can be several times too narrow."]}, "run_times": {"this_property": ["Our DFT code, r²SCAN single point with electric field gradients (40 atoms, 48 k-points, spin-polarised): 88 s on 16 vCPUs (AMD EPYC).", "Our DFT code, r²SCAN single point (40 atoms, 48 k-points, spin-polarised): 2.8 min on 16 vCPUs (AMD EPYC).", "Together these used 69 vCPU-minutes."]}}